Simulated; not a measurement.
{"formula": "AgInS2", "space_group": "Pna2_1", "property": "self-trapping of a carrier as a small polaron", "of": {"carrier": "hole"}, "method": {"name": "r²SCAN supercell at one k-point, searched from several distortions in PBEsol, with the carrier's self-interaction avoided by taking its energy from an orbital of the distorted, neutral cell and its forces from a run with a twentieth of it", "program": "VASP 6.6.1, with our DFT code for the permittivities", "known_error": "In 34 cases in oxides and halides, of which only three were free holes, it agreed with measurement on whether a carrier traps itself."}, "notes": ["A starting distortion around a single atom was calculated for S and Ag, and for no other element.", "The remaining notes are on the crystal's structure and ground state.", "r²SCAN puts Cu's and Ag's filled d levels too high, so such a compound's gap is typically 0.6 to 1.1 eV too narrow, and can close."], "caution": "Some of these results are doubtful; see the notes after them.", "values": {"trapping_energy_eV": 0.0}, "structure": {"cell": {"a": 7.049, "b": 8.297, "c": 6.744}, "sites": [["Ag", "4a", 0.0883, 0.124, 0], ["In", "4a", 0.0771, 0.6258, -0.0046], ["S", "4a", 0.0719, 0.6217, 0.3637], ["S", "4a", 0.0892, 0.1285, 0.3786]], "relaxed_in": "r²SCAN", "starting_structure": "a measured one from the Crystallography Open Database"}, "ground_state": {"method": "r²SCAN", "program": "our DFT code", "energy_above_hull_meV_per_atom": 0, "magnetic_order": "none"}, "notes_on_the_results": {"notes": ["The supercell has 48 atoms, and its images lie 9.8 Å apart. In that cell, at one mean-value k-point, away from Γ, VASP relaxed five starting distortions with PBEsol, in which none bound the hole, and then the likeliest of them with r²SCAN. In r²SCAN, at that k-point, the undistorted cell's highest filled orbital is 50% on S and 45% on Ag, counting only what lies within spheres about the atoms.", "No self-trapped hole was found. From the likeliest starting structure it spread too far to count as localised in both functionals, even when the forces that it exerts on the atoms were artificially increased. So the trapping energy is given as 0. A large polaron, wider than the cell, isn't ruled out.", "Another form of this crystal is 1 meV per atom lower, so this one may be unstable to a distortion that this supercell can't hold."]}, "run_times": {"this_property": ["Our DFT code, r²SCAN single point (16 atoms, 36 k-points): 14 s on 4 vCPUs (AMD EPYC).", "Our DFT code, r²SCAN DFPT Γ-point phonons, permittivity and Born charges with their ground state (16 atoms, 72 k-points, 294-point k-mesh for the density and further k-points of its own for the field's response): 3.9 min on 16 vCPUs (AMD EPYC).", "pydefect, finite-size charge corrections: 2 s on 4 vCPUs (AMD EPYC)."]}}